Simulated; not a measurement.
{"formula": "Cs2PtCl6", "space_group": "Fm-3m", "property": "band gap", "method": {"name": "HSE06, without phonons or spin–orbit coupling, but for the values that name the coupling", "program": "dft", "known_error": "We have no test on such crystals, and in our tests on nine compounds of Pd, Pt or Ir without moments, none an oxide, fluoride or chloride, HSE06 missed the measured gap by 0.3 eV on average, either way."}, "notes": ["If this gap lies between the filled and the empty d levels of Pt, excitations within that shell can absorb light far below it.", "The change that spin–orbit coupling makes to the gap is from HSE06 made self-consistent with it."], "structure": {"cell": {"a": 10.134}, "sites": [["Cs", "8c", 0.25, 0.25, 0.25], ["Pt", "4a", 0, 0, 0], ["Cl", "24e", 0.2307, 0, 0]], "relaxed_in": "r²SCAN+rVV10", "starting_structure": "a measured one from the Crystallography Open Database"}, "values": {"band_gap_eV": 3.31, "gap_type": "direct", "valence_top_at": "X", "conduction_bottom_at": "X", "least_direct_gap_eV": 3.31, "band_gap_with_spin_orbit_eV": 3.17, "least_direct_gap_with_spin_orbit_eV": 3.17}, "measured": ["Measured: optical gap 2.16 eV (powder)."], "ground_state": {"method": "r²SCAN+rVV10", "program": "dft", "energy_above_hull_meV_per_atom": 0, "band_gap_eV": 2.17, "band_gap_with_spin_orbit_eV": 2.02, "magnetic_order": "none"}, "run_times": {"this_property": ["HSE06 single point, 2 runs (9 atoms): 8 s (16 k-points) and 10 s (4×4×4 k-mesh) on 16 vCPUs (AMD EPYC).", "HSE06+SOC single point (9 atoms, 16 k-points): 28 s on 16 vCPUs (AMD EPYC).", "Together these used 12 vCPU-minutes."]}}